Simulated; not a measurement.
{"formula": "RbUPuO6", "space_group": "C2/m", "property": "relaxed structure and formation energy", "method": {"name": "r²SCAN+U (U = 1 eV on uranium and 1 eV on Pu)", "program": "dft", "known_error": "On 18 oxides and halides of Np and Pu in our tests, each left out of the fit of its elements' energies, it missed measured formation enthalpies by 0.04 eV per atom on average, but, partly against estimated enthalpies, it put some halides 0.05 to 0.27 too low."}, "notes": ["A learned potential took the relaxation's first steps, and DFT finished it. No distortion of lower symmetry was looked for, except any that an order of spins or orbitals brings, so the crystal may be unstable against one.", "The values with spin–orbit coupling rest on a further run, with no atom moved and the spins started along c. All the others leave it out.", "The hull is built from a list of measured and predicted phases of these elements, in the same method. Most of those were relaxed by a learned potential and then loosely by DFT, which in a few left the potential's cell as it was.", "The energies of the metals with a U, and of O₂, F₂ and Cl₂, each have a shift that is fitted to measured formation enthalpies.", "The density takes Pu's mass number as 244.", "A label such as U1 counts that element's sites, in the structure's order.", "The formation energy is relative to bcc Rb, uranium's fitted energy, Pu's fitted energy and O₂'s fitted energy.", "Our list of phases has no other structure of this formula, so none was compared.", "The moments on plutonium are the spins alone, without the orbital moment, which opposes the spin and is usually as large or larger. The real moments on plutonium, and their order, may be quite different, or they may vanish.", "Uranium and plutonium have no stable isotopes, so this crystal is radioactive.", "The formation energy isn't corrected for spin–orbit coupling.", "In our tests on UO₂, CeO₂ and CeF₃, the gap in r²SCAN+U was about 1 to 3 eV too narrow (against the measured gaps in Chen and Kaltsoyannis, J. Phys. Chem. C 126, 11426, 2022; Lukens et al., Chemical Science, 2023; and Itoh et al., Journal of Luminescence, 2009).", "r²SCAN+U can choose the wrong magnetic order, or give one to a crystal that really has none."], "caution": "Some of these results are doubtful; see the notes after them.", "values": {"formation_energy_eV_per_atom": -2.938, "energy_above_hull_meV_per_atom": 107, "band_gap_eV": 1.4, "gap_is_direct": false, "least_direct_gap_eV": 1.41, "density_g_per_cm3": 6.36, "volume_Å3_per_atom": 19.25, "magnetic_order": "ferromagnetic", "kind_of_order_is_decided_in_this_method": true, "net_moment_μB_per_formula_unit": 3.0, "band_gap_with_spin_orbit_eV": 1.33, "dimensions_of_bonding": 3, "is_polar": false, "nearest_neighbours_Å": {"U–O": 2.02, "Pu–O": 2.09, "Rb–O": 3.1}, "neighbours": {"Rb": "7 O at 3.10 to 3.69 Å [5 more O at 3.81 to 3.91 Å]", "U1 and U2": "6 O at 2.02 to 2.20 Å [UO₆ octahedron]", "Pu": "6 O (2 at 2.09, 2 at 2.11 and 2 at 2.19 Å) [PuO₆ octahedron, angles 87 to 93°]", "O1": "2 U at 2.02 and 2.20 Å (141° apart)", "O2": "2 Pu at 2.09 Å (136° apart) and 1 Rb at 3.10 Å", "O3": "1 U at 2.02 Å, 1 Pu at 2.19 Å and 1 Rb at 3.55 Å", "O4": "1 U at 2.10 Å, 1 Pu at 2.11 Å and 2 Rb at 3.35 and 3.69 Å"}, "shortest_distances_of_other_pairs_Å": {"Pu–Pu": 3.89, "U–Pu": 3.94, "U–U": 3.99}, "lowest_mixture_of_other_formulas": [{"formula": "Rb2U2O7", "space_group": "Imma", "share_of_atoms": 0.611, "formation_energy_eV_per_atom": -3.013, "structure_is_by_analogy": true}, {"formula": "PuO2", "space_group": "Fm-3m", "share_of_atoms": 0.333, "formation_energy_eV_per_atom": -3.613, "structure_is_from": "the Materials Project"}, {"formula": "O2", "share_of_atoms": 0.056}], "energy_above_that_mixture_meV_per_atom": 107}, "structure": {"cell": {"a": 13.707, "b": 7.774, "c": 7.977, "beta": 125.4}, "sites": [["Rb", "4i", 0.4027, 0, 0.6696], ["U", "2a", 0, 0, 0], ["U", "2c", 0, 0, 0.5], ["Pu", "4e", 0.25, 0.25, 0], ["O", "4i", 0.0626, 0, 0.3004], ["O", "4i", 0.3196, 0, 0.0695], ["O", "8j", 0.1202, 0.1855, 0.6747], ["O", "8j", 0.1231, 0.1943, 0.0615]], "relaxed_in": "r²SCAN+U (U = 1 eV on uranium and 1 eV on Pu)", "before_relaxation": {"source": "a calculated one from the Alexandria database", "space_group": "Imma", "cell": {"a": 7.803, "b": 7.984, "c": 11.207}, "sites": [["Rb", "4e", 0, 0.25, 0.6102], ["U", "4a", 0, 0, 0], ["Pu", "4c", 0.25, 0.25, 0.25], ["O", "4e", 0, 0.25, 0.3175], ["O", "4e", 0, 0.25, 0.9361], ["O", "16j", 0.1899, 0.0578, 0.1223]]}}, "notes_on_the_results": {"notes": ["The crystal's relaxation began in space group Imma with 18 atoms in the primitive cell, and didn't keep that symmetry.", "Through its 6 O, each U shares corners with 2 U (U–O–U 141°) and 4 Pu. Through its 6 O, Pu shares corners with 4 U and 2 Pu (Pu–O–Pu 136°). That count leaves out Rb.", "The Rb₂U₂O₇ in the mixture lies 8 meV per atom below a measured form, which is in space group P2_1/c (COD 1529012).", "Occupations of the f shells' natural orbitals, out of 1 for each spin, with U = 1 eV on Pu and 1 eV on uranium: U2, majority 0.33, 0.32, 0.21, 0.17, 0.13, 0.12, 0.00 and minority 0.33, 0.32, 0.20, 0.16, 0.12 × 2, 0.00; U1, majority 0.32, 0.27, 0.25, 0.15, 0.14, 0.13, 0.00 and minority 0.32, 0.26 × 2, 0.14, 0.13, 0.12, 0.00; Pu, majority 0.98 × 3, 0.36, 0.33, 0.25, 0.03 and minority 0.22, 0.21, 0.17, 0.08, 0.06 × 2, 0.00. These 5f orbitals are found without spin–orbit coupling, which would mix them, so the real states are combinations of them.", "The electrons with a U may settle in several states, and this is the lowest that a search found in this cell. The orbitals with a U have less symmetry than the starting structure, and the atoms were free to follow. An order of f orbitals can distort a crystal far more here than it really does.", "The band gap is indirect, from the zone-boundary point k = (0, 0, 0.5) to Γ. Both edges of the gap belong to the majority spin. The least direct gap within one spin lies at Γ. Here k is in the reciprocal axes of the conventional cell."]}, "run_times": {"relaxation_and_ground_state": ["The learned potential PET-OMat, first guess at the structure, which DFT may not use (18 atoms): 9 s on 4 vCPUs (AMD EPYC).", "r²SCAN+U single point, 13 runs: from 53 s (18 atoms, 16 k-points, spin-polarised, light settings) to 4.0 min (36 atoms, 8 k-points, spin-polarised, light settings) on 4 vCPUs (Intel Xeon), summing to 26 min.", "r²SCAN+U single point, 10 runs (spin-polarised): from 45 s (36 atoms, 15 k-points, light settings) to 5.5 min (36 atoms, 60 k-points) on 16 vCPUs (Intel Xeon), summing to 20 min.", "r²SCAN+U search for the lowest filling of the orbitals, 3 runs (18 atoms, 2×2×2 k-mesh, spin-polarised, light settings): 67 s to 5.4 min each on 4 vCPUs (Intel Xeon), summing to 9.5 min.", "r²SCAN+U relaxation, 2 runs (18 atoms, 3×3×3 k-mesh, spin-polarised): 39 s (2 steps) and 6.6 min (22 steps) on 16 vCPUs (Intel Xeon).", "r²SCAN+U single point with band energies, 3 runs (18 atoms, spin-polarised): from 26 s (16 k-points, bands at 13 k-points) to 1.7 min (120 k-points, bands at 68 k-points) on 16 vCPUs (Intel Xeon), summing to 3.8 min.", "r²SCAN+U+SOC single point with band energies (18 atoms, 16 k-points, bands at 13 k-points): 4.5 min on 16 vCPUs (Intel Xeon).", "Together these used 12 vCPU-hours."]}}